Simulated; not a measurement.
{"formula": "Ag2P3", "space_group": "C2/m", "property": "point defect", "of": {"defect": "P vacancy", "site": ["P", "8j", 0.1698, 0.3814, 0.6846]}, "method": {"name": "DD-RSH-CAM supercell at one k-point, with the atoms held where r²SCAN left them after a search in PBEsol, and corrected for its size", "program": "VASP 6.6.1, with our DFT code for the band gap and the permittivities, and pydefect 0.10.1 for the correction", "known_error": "This sort of defect wasn't checked systematically, but donors' levels deeper than 0.1 eV were 0.4 eV from measured ones on average, and anion vacancies' 0.2 eV."}, "notes": ["Only the nearest neighbours are listed, so longer bonds may be left out."], "values": {"host_band_gap_eV": 1.09, "stable_charges": [1, -1], "further_charges_may_be_stable": true, "transition_levels": [{"charges": "+1/-1", "above_valence_band_eV": 0.78, "below_conduction_band_eV": 0.31}]}, "structure": {"cell": {"a": 5.984, "b": 14.839, "c": 4.681, "beta": 109.64}, "sites": [["Ag", "4e", 0.25, 0.25, 0], ["Ag", "4h", 0, 0.1007, 0.5], ["P", "4i", 0.32, 0, 0.0256], ["P", "8j", 0.1698, 0.3814, 0.6846]], "relaxed_in": "r²SCAN", "starting_structure": "a calculated one, made by putting other elements into a structure from the Materials Project or the Crystallography Open Database and relaxing it with the learned potential PET-OMat"}, "ground_state": {"method": "r²SCAN", "program": "our DFT code", "energy_above_hull_meV_per_atom": 14, "magnetic_order": "none"}, "notes_on_the_results": {"notes": ["Charges from +3 to −1 were calculated, in a supercell of 50 atoms whose images lie 9.8 Å apart. There, at one mean-value k-point, away from Γ, VASP relaxed 15 defect structures with PBEsol, and then, with r²SCAN, the best at each charge that the defect held. A relaxation stops, often at its first step in the second functional, once it is predicted to gain under 4 meV more in the first or 8 meV in the second, and that gain is counted. One that runs out of steps may have up to 50 meV left. The size correction (after Kumagai and Oba) uses a static permittivity of 13.4 to 17.9 by axis. Of two sites it is on the one that is lowest at a charge of +1, by 0.04 eV in PBEsol. Its other charges were started only there, and on another site its levels may differ.", "VASP then ran DD-RSH-CAM on three of the defect's structures and on the perfect cell, with the atoms held. Those are the states that were stable in r²SCAN or might become so, and the hybrid hasn't tested any other charge. The valence-band top is the perfect cell's highest level, moved by r²SCAN's step from its k-point to the true top, and the gap of 1.1 eV is DD-RSH-CAM's by our DFT code. DD-RSH-CAM's share of exact exchange falls from 100% at short range to 8% at long range, which is the inverse of the crystal's electronic permittivity, and is half way between at 0.4 Å.", "As the Fermi level rises through the gap, the defect's charge goes from +1 to −1. (+1/−1) lies 0.78 eV above the valence-band top and 0.31 eV below the conduction-band bottom. It takes more than one electron at once, but there the charge 0 lies 0.10 eV higher, so near that a negative U isn't shown.", "Counting from the valence-band top, the study from r²SCAN's energies, in HSE06's gap of 1.0 eV, has (+1/−1) at 0.68 eV. That puts (+1/−1) 0.34 eV below HSE06's conduction-band bottom.", "At a charge of +1, one P atom nearby moves 1.0 Å, to lie between two empty sites, and then has 2 P at 2.29 Å and 3 Ag at 2.70 to 2.78 Å. At a charge of −1, its 2 nearest P (at first 2.18 to 2.21 Å away) move by up to 0.1 Å outwards and 0.4 Å inwards, and its 2 nearest Ag (at first 2.39 to 2.42 Å away) move about 0.4 Å inwards.", "The remaining notes are on the crystal's structure and ground state.", "At its size, the gap in r²SCAN is typically 20 to 40% too narrow, by our tests, and can be under half the real one."]}, "run_times": {"this_property": ["Our DFT code, r²SCAN DFPT permittivity and Born charges with their ground state (10 atoms, 135 k-points, further k-points of its own for the field's response): 61 s on 16 vCPUs (Intel Xeon).", "Our DFT code, RPA@r²SCAN dielectric matrix at one q-point with its ground state (10 atoms, 3 k-points, 816 empty bands, 150 eV screening cutoff): 19 s on 16 vCPUs (Intel Xeon).", "Our DFT code, DD-RSH-CAM single point (10 atoms, 81 k-points): 68 s on 16 vCPUs (Intel Xeon).", "Our DFT code, DD-RSH-CAM's screened stand-in single point with band energies (10 atoms, 81 k-points, bands at 8 k-points): 2.4 min on 16 vCPUs (Intel Xeon).", "Our DFT code, r²SCAN single point (10 atoms, 48 k-points): 8 s on 4 vCPUs (Intel Xeon Platinum 8488C).", "Our DFT code, HSE06 single point with band energies (10 atoms, 81 k-points, bands at 8 k-points): 2.7 min on 16 vCPUs (Intel Xeon).", "Our DFT code, r²SCAN single point with band energies (10 atoms, 108 k-points, bands at 4 k-points): 3 s on one H100 GPU.", "Our DFT code, r²SCAN DFPT Γ-point phonons, permittivity and Born charges with their ground state (10 atoms, 135 k-points, further k-points of its own for the field's response): 67 s on 16 vCPUs (AMD EPYC).", "pydefect, finite-size charge corrections, 16 runs: 2 to 3 s each on 4 vCPUs, summing to 41 s.", "Its runs, timed or not, include those on the perfect crystal, and the semilocal search for the defect's structures."]}}